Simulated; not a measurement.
{"formula": "LaAg5Te4", "space_group": "Immm", "property": "Bader charges", "method": {"name": "r²SCAN+rVV10, with Bader's analysis of the density", "program": "our DFT code", "known_error": "In our tests on over 100 crystals, our DFT code's and VASP's mean charges of an element differed by 0.01 e in the median, and by about 0.3 e at most, in perchlorates, where our DFT code's match a calculation with all the electrons."}, "notes": ["Sites are numbered by element in the order of the structure's list, and are given only where an element's atoms differ by 0.05 e or more.", "A Bader charge is not an oxidation state: in a salt it's usually smaller, and in an alloy it also counts how the atoms share the space.", "Our own script averages the atoms' charges, and gives any maximum of the density on a bond between two like atoms of a non-metal or metalloid to those atoms.", "The values leave out spin–orbit coupling.", "The remaining notes are on the crystal's structure and ground state.", "The ground state's two gaps alone don't show whether spin–orbit coupling has inverted the bands.", "r²SCAN+rVV10 puts Cu's and Ag's filled d levels too high, so such a compound's gap is typically 0.6 to 1.1 eV too narrow, and can close."], "structure": {"cell": {"a": 4.549, "b": 8.395, "c": 14.483}, "sites": [["Ag", "2a", 0, 0, 0], ["Ag", "8l", 0, 0.19, 0.3138], ["La", "2d", 0.5, 0, 0.5], ["Te", "4h", 0, 0.2752, 0.5], ["Te", "4j", 0.5, 0, 0.2699]], "relaxed_in": "r²SCAN+rVV10", "starting_structure": "a calculated one from the Alexandria database"}, "values": {"mean_charges_e": {"Ag": 0.17, "La": 1.71, "Te": -0.64}, "charges_of_unlike_sites_e": {"Ag1": 0.3, "Ag2": 0.14, "Te1": -0.74, "Te2": -0.55}, "mean_basin_volumes_Å3": {"Ag": 22.9, "La": 23.4, "Te": 34.7}}, "ground_state": {"method": "r²SCAN+rVV10", "program": "our DFT code", "energy_above_hull_meV_per_atom": 84, "magnetic_order": "none"}, "run_times": {"this_property": ["Our DFT code, r²SCAN+rVV10 single point with Bader charges (10 atoms, 135 k-points): 31 s on 4 vCPUs (AMD EPYC)."]}}